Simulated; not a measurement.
{"formula": "Cd2MnPuO6", "space_group": "R-3", "property": "magnetic ordering temperature, exchange couplings and magnons", "method": {"name": "r²SCAN+U (U = 1.7 eV on Mn and 1 eV on Pu) fit to collinear orders' energies, with a classical Monte Carlo", "program": "The DFT code and UppASD 6.0.2", "known_error": "On oxides and fluorides with a U it was mostly too low, and came within a quarter of the measured ordering temperature for 7 of 9 in our first test but only 1 of 11 in a second, where it gave 0.1 to 2 times the measured one, and it was far too high for a ferromagnetic iodide."}, "notes": ["These values belong to the calculated collinear order, which may well not be the real one, and another order would have others.", "The couplings are from the energies of collinear orders, with the relaxed crystal held. 15 runs were made, in cells of up to 20 atoms. The k-meshes have 36 to 98 points.", "The Curie–Weiss temperature is much rougher than an ordering temperature, and can have the wrong sign where couplings compete.", "With a U the couplings and magnons may still be too strong. Classical spins order too low, which can hide that in the temperature.", "The remaining notes are on the crystal's structure and ground state.", "In our tests on oxides, the gap in r²SCAN with a U missed measured ones by 0.5 eV on average, and was about as often too wide as too narrow.", "With spin–orbit coupling a gap in r²SCAN+U is usually too narrow, so it needn't be nearer the real one than the gap without.", "r²SCAN+U can choose the wrong magnetic order, or give one to a crystal that really has none."], "caution": "Some of these results are doubtful; see the notes after them.", "values": {"curie_temperature_K": null}, "structure": {"cell": {"a": 5.467, "c": 14.632}, "sites": [["Cd", "6c", 0, 0, 0.2747], ["Mn", "3a", 0, 0, 0], ["Pu", "3b", 0, 0, 0.5], ["O", "18f", -0.0196, 0.3877, 0.2589]], "relaxed_in": "r²SCAN+U (U = 1.7 eV on Mn and 1 eV on Pu)", "starting_structure": "a calculated one from the Alexandria database"}, "ground_state": {"method": "r²SCAN+U", "program": "dft", "energy_above_hull_meV_per_atom": 123, "magnetic_order": "ferromagnetic", "kind_of_order_is_decided_in_this_method": false}, "notes_on_the_results": {"notes": ["Because of the f moments of Pu, none of the figures below is given as a value.", "They are fitted to E = −Σ J e·e over pairs of unit vectors, so a positive J favours parallel spins. There are 8 couplings, out to 8.0 Å, which take in those of longer bonds. Of the couplings, 2 are too small to tell from none, and taken as none. The fit has no separate term for one bond within that reach, at 7.32 Å, so its coupling is either missing or taken in by others. The fit misses the energies by 0.11 meV per spin, where those energies span 23 meV per spin. The spins are Mn 3.0 and Pu 4.0 μB, by the orders' net moments. Spin–orbit coupling is left out, and the functional describes the f moments of Pu badly, so what follows may be far from the truth.", "The chief couplings in meV, each with the first atom's number of such neighbours: Mn–Pu +3.85 (6 at 3.99 Å); Mn–Mn −1.93 (6 at 5.47 Å), −0.81 (6 at 5.81 Å), +1.00 (6 at 7.98 Å); Pu–Pu +0.14 (6 at 5.81 Å), +0.32 (6 at 7.98 Å).", "All of one atom's couplings add up to: Mn +12.6, Pu +25.9 meV.", "Cooled in UppASD, the model ends in a spiral or canted state, 0.02 meV per spin below this order. That gain is only 0.2% of the cooled state's energy. In that state the Mn–Pu pairs at 3.99 Å that are parallel in this order have a mean cosine of +0.94, and the Mn–Mn pairs at 5.47 Å that are parallel in this order have a mean cosine of +0.83. That is so near to this order that it counts as the same.", "In a classical Monte Carlo (UppASD) it orders at 53 K, against 78 K in mean field. The Curie–Weiss temperature is +78 K for these classical spins.", "Since this order isn't stable in the model, it has no magnons.", "With the same couplings, quantum spins that all had one S would have mean-field and Curie–Weiss temperatures (S + 1)/S times as large as these classical ones. But the model's moments differ in size, and if the real spins do too, no such factor holds.", "The remaining notes are on the crystal's structure and ground state.", "The ground state's moments on plutonium are the spins alone, without the orbital moments that spin–orbit coupling brings. The real moments on plutonium, and their order, may be quite different, or they may vanish.", "The magnetic order is undecided, since the lowest states are too close to rank with confidence.", "The gap depends on the order: in r²SCAN+U and on the same k-points, another state, with opposed spins and no net moment, has a gap that is 0.21 eV wider."]}, "run_times": {"this_property": ["r²SCAN+U single point, 9 runs (20 atoms, spin-polarised): from 25 s (48 k-points) to 66 s (36 k-points) on 16 vCPUs (Intel Xeon), summing to 5.7 min.", "r²SCAN+U single point, 6 runs (spin-polarised): from 31 s (10 atoms, 98 k-points) to 2.5 min (20 atoms, 49 k-points) on 4 vCPUs (Intel Xeon), summing to 9.4 min.", "UppASD, classical Heisenberg Monte Carlo temperature scan with the model's ground state (2 spins and 21 couplings per cell, supercells of some thousands of spins): 30 s on 16 vCPUs (AMD EPYC).", "Together these used 2.3 vCPU-hours."]}}